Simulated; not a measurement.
{"formula": "La2ScHfPt2", "space_group": "Ibam", "property": "relaxed structure and formation energy", "method": {"name": "r²SCAN", "program": "dft", "known_error": "On alloys and other crystals with few anions or none in our tests, it missed measured formation enthalpies by 0.05 eV per atom and volumes by 1.5% on average. Its competing phases and elements may have used any of our builds. Put on one zero, their energies agreed within 0.13 meV per atom in nine of ten, but about one magnetic run in fifty ended in another state."}, "notes": ["A learned potential took the relaxation's first steps, and DFT finished it. No distortion of lower symmetry was looked for, except any that an order of spins or orbitals brings, so the crystal may be unstable against one.", "The values with spin–orbit coupling rest on a further run, with no atom moved. All the others leave it out.", "The hull is built from a list of measured and predicted phases of these elements, in the same method. Most of those were relaxed by a learned potential and then loosely by DFT, which in a few left the potential's cell as it was.", "In our tests the cohesive energies of 22 transition metals missed by 0.4 eV per atom on average, and a compound carries its elements' errors in proportion.", "The states at the Fermi level are averaged over about 0.1 eV.", "Our list of phases has no other structure of this formula, so none was compared."], "values": {"formation_energy_eV_per_atom": -0.961, "energy_above_hull_meV_per_atom": 0, "cohesive_energy_eV_per_atom": 5.9, "band_gap_eV": 0.0, "states_at_fermi_level_per_eV_per_atom": 0.95, "unenhanced_sommerfeld_coefficient_mJ_per_K2_per_mol_of_atoms": 2.24, "density_g_per_cm3": 9.8, "volume_Å3_per_atom": 25.17, "magnetic_order": "none", "formation_energy_with_spin_orbit_eV_per_atom": -0.963, "band_gap_with_spin_orbit_eV": 0.0, "states_at_fermi_level_with_spin_orbit_per_eV_per_atom": 0.95, "dimensions_of_bonding": 3, "is_polar": false, "nearest_neighbours_Å": {"Hf–Pt": 2.68, "Sc–Pt": 2.75, "La–Pt": 2.9}, "neighbours": {"La": "5 Pt (1 at 2.90 and 4 at 3.50 to 3.57 Å), 2 Sc at 3.49 Å, 2 Hf at 3.51 Å and 4 La at 3.71 Å", "Sc": "4 Pt at 2.75 Å, 2 Sc at 3.31 Å, 2 Hf at 3.32 Å and 4 La at 3.49 Å [distorted cuboctahedron]", "Hf": "4 Pt at 2.68 Å, 2 Hf at 3.31 Å, 2 Sc at 3.32 Å and 4 La at 3.51 Å [distorted cuboctahedron]", "Pt": "2 Hf at 2.68 Å, 2 Sc at 2.75 Å and 5 La (1 at 2.90 and 4 at 3.50 to 3.57 Å)"}, "lowest_mixture_of_other_formulas": [{"formula": "ScHfPt", "space_group": "Pnma", "share_of_atoms": 0.5, "formation_energy_eV_per_atom": -1.0, "structure_is_by_analogy": true}, {"formula": "La7Pt3", "space_group": "P6_3mc", "share_of_atoms": 0.37, "formation_energy_eV_per_atom": -0.844, "structure_is_from": "the Materials Project"}, {"formula": "La4Pt3", "space_group": "R-3c", "share_of_atoms": 0.13, "formation_energy_eV_per_atom": -1.126, "structure_is_from": "Alexandria"}], "energy_above_that_mixture_meV_per_atom": -3}, "structure": {"cell": {"a": 6.636, "b": 13.738, "c": 6.626}, "sites": [["La", "8j", 0.2472, 0.1894, 0], ["Sc", "4a", 0, 0, 0.25], ["Hf", "4b", 0.5, 0, 0.25], ["Pt", "8j", 0.2417, 0.4003, 0]], "relaxed_in": "r²SCAN", "before_relaxation": {"source": "a calculated one from the Alexandria database", "space_group": "Ibam", "cell": {"a": 6.623, "b": 13.848, "c": 6.619}, "sites": [["La", "8j", 0.2479, 0.1884, 0], ["Sc", "4a", 0, 0, 0.25], ["Hf", "4b", 0.5, 0, 0.25], ["Pt", "8j", 0.2418, 0.3993, 0]]}}, "notes_on_the_results": {"notes": ["The formation energy is relative to double hcp La, hcp Sc (ferromagnetic in r²SCAN, unlike the real metal; the moments lower that metal by about 40 meV per Sc atom), hcp Hf and fcc Pt.", "The relaxed crystal is itself among the listed phases, one from Alexandria.", "No lower state came from starting with parallel or opposed spins."]}, "run_times": {"relaxation_and_ground_state": ["The learned potential PET-MAD, first guess at the structure, which DFT may not use (12 atoms): 13 s on 4 vCPUs (AMD EPYC).", "r²SCAN single point, 10 runs (12 atoms): from 19 s (128 k-points, light settings) to 53 s (128 k-points, spin-polarised, light settings) on 4 vCPUs (AMD EPYC), summing to 6.2 min.", "r²SCAN single point, 2 runs (12 atoms): 13 s (288 k-points) and 28 s (128 k-points, spin-polarised, light settings) on 16 vCPUs (AMD EPYC).", "r²SCAN relaxation, 2 runs (12 atoms): 15 s (128 k-points, 5 steps) and 22 s (288 k-points, 3 steps) on 16 vCPUs (AMD EPYC).", "r²SCAN single point with band energies (12 atoms, 147 k-points, bands at 141 k-points): 24 s on 16 vCPUs (AMD EPYC).", "r²SCAN single point with density of states (12 atoms, 75 k-points, 600-point k-mesh for the density of states): 16 s on 16 vCPUs (AMD EPYC).", "r²SCAN+SOC single point with density of states (12 atoms, 75 k-points, 600-point k-mesh for the density of states): 58 s on 16 vCPUs (AMD EPYC).", "Together these used 73 vCPU-minutes."]}}